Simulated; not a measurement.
{"formula": "YbRh2", "space_group": "Fd-3m", "property": "surface energy and work function", "of": {"face": "(1 1 1)", "termination": "half a plane of Rh, with Yb at 0.54 Å beneath it as cut"}, "method": {"name": "r²SCAN on a slab", "program": "dft", "known_error": "In our r²SCAN tests on four faces of Fe and Ni, work functions were 0.25 to 1.0 eV too low, and Fe's mean surface energy matched measurement; other magnets' are untested."}, "notes": ["The slab was started in the crystal's magnetic order, and no other was tried at the face.", "Its f electrons can settle in other orbitals than the crystal's, which isn't checked directly. In our tests that moved a metal's surface energy by about 0.1 J/m², and made an oxide's far too high.", "The surface stress is rough: in our test on one face of a metal, it went from 0.8 to 1.9 N/m with the mesh and the thickness.", "The moments are sizes, for each element's outermost atoms, however deep those lie. Each is within a sphere whose radius is about 0.4 of its atom's shortest bond, so a change in that bond at the face changes the value by that alone.", "The cut leaves half of one plane on each side, and a face that ends in a whole plane can have very different values.", "The cut breaks 37.3 Yb–Rh (3.09 Å), 12.4 Rh–Rh (2.64 Å) and 12.4 Yb–Yb (3.23 Å) bonds per nm², for the two new faces together.", "The slab is bare and stoichiometric. A learned potential (PET-OMat) chose its cut and starting positions, from which r²SCAN relaxed it. A reconstruction may have been missed, and no other thickness was tried.", "The values leave out spin–orbit coupling.", "The remaining notes are on the crystal's structure and ground state.", "r²SCAN binds trivalent Yb too weakly, by about 0.6 eV for each Yb atom beyond its usual error, and divalent YbCl₂ by 0.4, in our tests against measurement. It also puts Yb's filled 4f levels too high, which narrows the gap of a compound of divalent Yb or closes it.", "r²SCAN can give a metal moments that are too large, or that the real one lacks, and can choose the wrong order."], "caution": "Some of these results are doubtful; see the notes after them.", "structure": {"origin_choice": 2, "cell": {"a": 7.462}, "sites": [["Yb", "8a", 0.125, 0.125, 0.125], ["Rh", "16d", 0.5, 0.5, 0.5]], "relaxed_in": "r²SCAN", "starting_structure": "a measured one from the Crystallography Open Database", "slab": {"atoms": 36, "thickness_A": 12.9, "surface_cell": {"a": 5.28, "b": 9.14, "gamma": 90.0}}}, "values": {"surface_energy_J_per_m2": 1.83, "work_function_eV": 2.84, "tensile_surface_stress_averaged_over_directions_N_per_m": 2.5, "outer_atoms_move_out_from_slab_middle_A": {"Rh": -0.09}, "moment_within_spheres_of_topmost_atoms_μB": {"Yb": 0.31}, "their_moment_within_spheres_in_the_crystal_μB": {"Yb": 0.45}}, "ground_state": {"method": "r²SCAN", "program": "dft", "energy_above_hull_meV_per_atom": 0, "magnetic_order": "antiferromagnetic"}, "notes_on_the_results": {"notes": ["Those differ slightly, which adds to the error of any difference between the runs, and can by itself fail a check.", "Another cut of this face, which the learned potential puts about as low or lower, wasn't calculated to the end or failed a check."]}, "run_times": {"this_property": ["The learned potential PET-OMat, first guess at the structure, which DFT may not use (12 atoms): 10 s on 4 vCPUs (AMD EPYC).", "The learned potential PET-OMat, screening and relaxations of candidate slabs, 3 runs (at most 96 atoms): from 48 s (1 face) to 2.4 min (7 faces) on 16 vCPUs (AMD EPYC), summing to 4.3 min.", "r²SCAN relaxation in a fixed cell, 4 runs (spin-polarised, cell with vacuum): from 4.5 min (48 atoms, 28 k-points, 5 steps) to 17 min (60 atoms, 16 k-points, 6 steps) on 16 vCPUs (AMD EPYC), summing to 45 min.", "r²SCAN single point, 9 runs (spin-polarised): from 51 s (12 atoms, 1,089 k-points) to 46 min (60 atoms, 36 k-points, cell with vacuum) on 16 vCPUs (AMD EPYC), summing to 90 min.", "r²SCAN relaxation in a fixed cell, with its SCF unconverged, 4 runs (spin-polarised, cell with vacuum): from 14 min (24 atoms, 49 k-points) to 79 min (48 atoms, 25 k-points) on 16 vCPUs (AMD EPYC), summing to 3.8 h.", "r²SCAN relaxation in a fixed cell, unfinished, 2 runs (36 atoms, 28 k-points, spin-polarised, cell with vacuum): 5.0 h each on 32 vCPUs (AMD EPYC).", "r²SCAN relaxation in a fixed cell, 2 runs (spin-polarised, cell with vacuum): 61 min (24 atoms, 49 k-points, 4 steps) and 3.3 h (48 atoms, 25 k-points, 5 steps) on 32 vCPUs (AMD EPYC).", "r²SCAN single point, with its SCF unconverged (24 atoms, 121 k-points, spin-polarised, cell with vacuum): 55 min on 16 vCPUs (AMD EPYC).", "r²SCAN single point (24 atoms, 121 k-points, spin-polarised, cell with vacuum): 87 min on 32 vCPUs (Intel Xeon).", "r²SCAN single point (24 atoms, 576 k-points, spin-polarised): 6.9 min on 16 vCPUs (AMD EPYC).", "Together these used 618 vCPU-hours.", "These runs were for 8 cuts of its faces together."]}}